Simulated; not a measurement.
{"formula": "Ca3AlAs3", "space_group": "Pnma", "property": "band gap", "method": {"name": "HSE06, without phonons or spin–orbit coupling, but for the values that name the coupling", "program": "dft", "known_error": "In our tests on 150 semiconductors to which it gave 1 to 4 eV, HSE06 missed the measured gap by 0.3 eV on average, and was up to about 1 eV too narrow in ionic ones."}, "notes": ["In our tests on 16 gaps under 4 eV, HSE06 with the coupling was 0.2 eV narrower than measured on average, and it can be 1 eV narrower in an ionic crystal."], "caution": "The crystal's structure or ground state is in some doubt; see the notes after the results.", "structure": {"cell": {"a": 12.234, "b": 4.194, "c": 13.418}, "sites": [["Ca", "4c", 0.0678, 0.25, 0.1061], ["Ca", "4c", 0.2725, 0.25, 0.2876], ["Ca", "4c", 0.3526, 0.25, 1.0001], ["Al", "4c", 0.0597, 0.25, 0.7026], ["As", "4c", 0.0416, 0.25, 0.351], ["As", "4c", 0.1022, 0.25, 0.8847], ["As", "4c", 0.2452, 0.25, 0.6251]], "relaxed_in": "r²SCAN", "starting_structure": "a calculated one from the Materials Project"}, "values": {"band_gap_eV": 1.35, "gap_type": "direct", "valence_top_at": "Γ", "conduction_bottom_at": "Γ", "least_direct_gap_eV": 1.35, "band_gap_with_spin_orbit_eV": 1.28}, "ground_state": {"method": "r²SCAN", "program": "dft", "energy_above_hull_meV_per_atom": 0, "band_gap_eV": 1.08, "magnetic_order": "none"}, "notes_on_the_results": {"notes": ["The gap with spin–orbit coupling is HSE06's, less the 0.07 eV that the coupling takes from the gap in r²SCAN on this structure.", "The remaining notes are on the crystal's structure and ground state.", "Learned potentials relaxed some other structures of this formula and put them higher, and DFT didn't calculate them, so one may still be lower."]}, "run_times": {"this_property": ["HSE06 single point (28 atoms, 12 k-points): 24 s on 32 vCPUs (AMD EPYC).", "r²SCAN+SOC single point with band energies (28 atoms, 12 k-points, with a search for the band edges over many further k-points): 56 s on 16 vCPUs (AMD EPYC).", "Together these used 28 vCPU-minutes.", "Of these, the runs added for a study of the band edges with spin–orbit coupling (methods run: r²SCAN+SOC) used 15 vCPU-minutes.", "A calculation may also rest on runs that weren't added for it."]}}